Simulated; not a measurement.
{"formula": "NbOI2", "space_group": "C2", "property": "relaxed structure and formation energy", "method": {"name": "r²SCAN+rVV10", "program": "our DFT code", "known_error": "On layered crystals in our tests, it missed measured formation enthalpies by 0.08 eV per atom and volumes by 1.9% on average. Its competing phases and elements may have used one too. Put on one zero, their energies agreed within 0.13 meV per atom in nine of ten, but about one magnetic run in fifty ended in another state."}, "notes": ["A learned potential took the relaxation's first steps, and DFT finished it. No distortion of lower symmetry was looked for, except any that an order of spins or orbitals brings, so the crystal may be unstable against one.", "The values with spin–orbit coupling rest on a further run, with no atom moved. All the others leave it out. In our tests on six compounds, our DFT code and VASP differed by 0.01 eV per atom on average in the coupling's effect on the formation energy.", "The hull is built from a list of measured and predicted phases of these elements, in the same method. Most of those were relaxed by a learned potential and then loosely by DFT, which in a few left the potential's cell as it was.", "In our tests the cohesive energies of 22 transition metals missed by 0.4 eV per atom on average, and a compound carries its elements' errors in proportion.", "A label such as I1 counts that element's sites, in the structure's order.", "The formation energy is relative to bcc Nb, O₂ molecules and solid I₂."], "caution": "Some of these results are doubtful; see the notes after them.", "values": {"formation_energy_eV_per_atom": -1.466, "energy_above_hull_meV_per_atom": 0, "cohesive_energy_eV_per_atom": 4.6, "band_gap_eV": 1.06, "gap_is_direct": false, "least_direct_gap_eV": 1.09, "density_g_per_cm3": 5.55, "volume_Å3_per_atom": 27.13, "magnetic_order": "none", "formation_energy_with_spin_orbit_eV_per_atom": -1.456, "band_gap_with_spin_orbit_eV": 1.01, "least_direct_gap_with_spin_orbit_eV": 1.04, "dimensions_of_bonding": 2, "is_polar": true, "nearest_neighbours_Å": {"Nb–O": 1.83, "Nb–I": 2.77}, "neighbours": {"Nb": "2 O at 1.83 and 2.06 Å (178° apart), 4 I (1 at 2.77, 1 at 2.78 and 2 at 2.90 Å) and 1 Nb at 3.13 Å [NbO₂I₄ octahedron, uneven bonds, angles 81 to 111°]", "O": "2 Nb at 1.83 and 2.06 Å (178° apart)", "I1": "2 Nb at 2.90 Å (99° apart)", "I2": "2 Nb at 2.77 and 2.78 Å (69° apart)"}, "lowest_mixture_of_other_formulas": [{"formula": "NbO2I", "space_group": "Pnma", "share_of_atoms": 0.5, "formation_energy_eV_per_atom": -2.233, "structure_is_from": "the Materials Project"}, {"formula": "Nb3I8", "space_group": "R-3m", "share_of_atoms": 0.344, "formation_energy_eV_per_atom": -0.658, "structure_is_from": "the Materials Project"}, {"formula": "NbI4", "space_group": "Cmc2_1", "share_of_atoms": 0.156, "formation_energy_eV_per_atom": -0.575, "structure_is_from": "the Materials Project"}], "energy_above_that_mixture_meV_per_atom": -34}, "measured": ["Measured on NbI2O (C2): optical gap 1.74 eV (nanostructure, 100 nm, optical absorption)."], "structure": {"cell": {"a": 15.341, "b": 3.898, "c": 7.527, "beta": 105.36}, "sites": [["Nb", "4c", 0.0005, 0, 0.2924], ["O", "4c", 0.0008, 0.4703, 0.2877], ["I", "4c", 0.1275, 0.9622, 0.0677], ["I", "4c", 0.1546, 0.9665, 0.5856]], "relaxed_in": "r²SCAN+rVV10", "before_relaxation": {"source": "a calculated one from the Materials Project", "space_group": "C2", "cell": {"a": 15.859, "b": 3.938, "c": 7.584, "beta": 105.2}, "sites": [["Nb", "4c", 0.0002, 0, 0.2925], ["O", "4c", 0.0003, 0.473, 0.2878], ["I", "4c", 0.1235, 0.9667, 0.0672], ["I", "4c", 0.1503, 0.9715, 0.5837]]}}, "notes_on_the_results": {"notes": ["Through its 2 O and 4 I, Nb shares edges with 2 Nb, and corners with 2 Nb (Nb–O–Nb 178°).", "The strongest bonds, judged by their lengths, form layers, and the shortest contact between those is I–I at 4.00 Å.", "Another structure of this formula, one built by analogy with a form of TaOI₂, in space group C2/m, lies 1 meV per atom above the crystal, which counts as a tie, and has nearly the same volume.", "The relaxed crystal is itself among the listed phases, one from the Materials Project, and the Materials Project or the COD lists a sample in its space group.", "No lower state came from starting with parallel or opposed spins.", "The band gap is indirect, from the zone-boundary point k = (1, 0, 0) to the zone-boundary point k = (1, 0, −0.5). The least direct gap lies at the zone-boundary point k = (1, 0, 0). Here k is in the reciprocal axes of the conventional cell.", "At its size, the gap in r²SCAN+rVV10 is typically 20 to 40% too narrow, by our tests, and can be under half the real one."]}, "run_times": {"relaxation_and_ground_state": ["Our DFT code, r²SCAN+rVV10 single point, 4 runs (8 atoms, 36 k-points): from 7 s (light settings) to 18 s (spin-polarised) on 4 vCPUs (AMD EPYC), summing to 49 s.", "Our DFT code, r²SCAN+rVV10 relaxation, 2 runs (8 atoms): 18 s (36 k-points, 8 steps) and 28 s (48 k-points, 6 steps) on 4 vCPUs (AMD EPYC).", "Our DFT code, r²SCAN+rVV10 relaxation (8 atoms, 200 k-points, 7 steps): 27 s on 16 vCPUs (AMD EPYC).", "Our DFT code, r²SCAN+rVV10 single point with band energies (8 atoms, 48 k-points, bands at 109 k-points): 13 s on 16 vCPUs (AMD EPYC).", "Our DFT code, r²SCAN+rVV10 single point with band energies (8 atoms, 48 k-points, bands at 51 k-points): 18 s on 4 vCPUs (AMD EPYC).", "Our DFT code, r²SCAN+rVV10+SOC single point with band energies (8 atoms, 36 k-points, bands at 11 k-points): 12 s on 16 vCPUs (AMD EPYC).", "Together these used 21 vCPU-minutes."]}}